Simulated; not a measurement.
{"formula": "NiInSb", "space_group": "F-43m", "property": "optical response and colour of a metal", "method": {"name": "r²SCAN", "program": "dft", "known_error": "In our tests on 21 metals, its reflectance near 633 nm missed the measured one by 4 percentage points in the median, but by 19 to 28 in copper, TiN and AuAl₂, and in an earlier test by 38 in VN."}, "notes": ["The spectrum is that of independent particles, without local fields or spin–orbit coupling. The free electrons' damping isn't calculated, but taken as 0.1 eV. The transitions between bands are smeared by 0.1 eV, and their lifetimes, which would smooth peaks and dips, are left out.", "A reflectance is a flat surface's at normal incidence, and the colour is that of its mirror reflection in daylight. They and ε are means over polarisations. The film is free-standing and has that mean ε, and the sunlight is AM1.5G. The sphere is far smaller than the wavelength, and a value for a range is a mean over photon energy.", "The lowest plasmon is taken as the first energy at which ε₁ rises through zero with an ε₂ under 2, or under 5 if that zero is sharp. The strongest peak of energy loss can lie far higher. Over 8 eV ε₁ often grazes zero, so the plasmon can be many eV wide, and another zero could have counted. Its energy hasn't been tested against measurement."], "values": {"unscreened_plasma_energy_of_free_electrons_eV": 5.08, "lowest_plasmon_eV": 14.41, "interband_onset_eV": null, "reflectance_percent": {"450 nm": 54, "550 nm": 65, "633 nm": 63, "650 nm": 60}, "permittivity_at_633_nm": {"ε1": 11, "ε2": 44}, "interband_ε2": {"0.5 eV": 1.7, "0.75 eV": 12, "1 eV": 20, "1.25 eV": 21, "1.5 eV": 20, "2 eV": 45, "3 eV": 14, "5 eV": 6.6}, "colour_CIELAB": {"L*": 84, "a*": -1, "b*": 9, "C*": 9}, "sunlight_absorbed_by_an_opaque_piece_percent": 43, "daylight_through_a_10_nm_film_percent": 15, "absorption_of_a_small_sphere_in_water_um2_per_um3": {"400 to 700 nm": 13, "700 to 1350 nm": 4.5}, "mean_interband_ε2_from_800_to_2500_nm": 16}, "structure": {"cell": {"a": 6.22}, "sites": [["Ni", "4a", 0, 0, 0], ["In", "4c", 0.25, 0.25, 0.25], ["Sb", "4d", 0.75, 0.75, 0.75]], "relaxed_in": "r²SCAN", "starting_structure": "a calculated one from the Open Quantum Materials Database"}, "ground_state": {"method": "r²SCAN", "program": "dft", "energy_above_hull_meV_per_atom": 63, "magnetic_order": "none"}, "notes_on_the_results": {"notes": ["The mean ε₁ first rises through zero at 0.85 eV, but with an ε₂ of 22 that is too damped to count as a plasmon. The lowest zero that is sharp, or has little loss, is the plasmon at 14.41 eV.", "Up to 8 eV, the mean ε₂ of the transitions between bands has local peaks of 45 at 2.0 eV, 18 at 4.2 eV and 7.2 at 6.0 eV. It is already over 1 at 0.3 eV, the lowest energy that is looked at, so no onset is given. A clear window, in which it stays under 1 just above the plasmon, is looked for only where the plasmon lies under 5 eV.", "Between 0.5 and 5 eV, a small sphere of it in water absorbs with its most prominent peak at 3.09 eV, where its cross-section for each volume is 26 μm² per μm³ and ε is −1.4 + 12i. By 5 eV that cross-section has risen further, to 65. The sphere's plasmon needs ε₁ near −3.5 and a small ε₂."]}, "run_times": {"this_property": ["r²SCAN single point with independent-particle optics (3 atoms, 1,024 k-points, 24 empty bands, k·p interpolation between the k-points): 36 s on 4 vCPUs (AMD EPYC 9R45)."]}}